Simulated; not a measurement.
{"formula": "C8H7CuIN3", "space_group": "P-1", "property": "electric field gradients and quadrupole couplings", "method": {"name": "r²SCAN+rVV10", "program": "dft", "known_error": "In our tests on 74 crystals, 83 quadrupole couplings of various elements lay typically 10% from the measured ones, and within 25% four times in five, though small ones can be far off."}, "notes": ["The gradients are for atoms at rest. Vzz is the tensor's principal value of largest size. A coupling is the size of eQVzz/h, for the isotope's tabulated quadrupole moment Q (Stone, IAEA, INDC(NDS)-0833, 2021). A site's number counts its element's sites in the structure's order.", "Spin–orbit coupling is left out, which can move the gradients at and beside I. In our tests it moved some heavy elements' by next to nothing, and Bi's in Bi₂Se₃ by over half.", "Our tests had no ²H, and no ¹⁴N in a molecule. Where water or a CH₃, NH₃ or NH₄ group turns, a measured coupling is an average, and can be far smaller.", "The remaining notes are on the crystal's structure and ground state.", "r²SCAN binds monovalent Cu in halides too weakly against divalent Cu and the metal, by 0.3 to 0.5 eV for each Cu atom in our tests against measurement. So it makes the real CuCl, CuBr and CuI unstable, and halides with less Cu too stable.", "r²SCAN+rVV10 puts Cu's and Ag's filled d levels too high, so such a compound's gap is typically 0.6 to 1.1 eV too narrow, and can close."], "caution": "Some of these results are doubtful; see the notes after them.", "values": {"sites": {"Cu": {"Vzz_1e21_V_per_m2": -7.78, "asymmetry": 0.32, "Vzz_axis": "at 22° to its shortest bond (to N)", "isotope": "63Cu", "quadrupole_coupling_size_MHz": 41.4, "highest_NQR_line_MHz": 21.0}, "C1": {"Vzz_1e21_V_per_m2": -2.57, "asymmetry": 1.0}, "C2": {"Vzz_1e21_V_per_m2": 3.14, "asymmetry": 0.01}, "C3": {"Vzz_1e21_V_per_m2": 3.34, "asymmetry": 0.14}, "C4": {"Vzz_1e21_V_per_m2": 2.59, "asymmetry": 0.88}, "C5": {"Vzz_1e21_V_per_m2": -2.07, "asymmetry": 0.08}, "C6": {"Vzz_1e21_V_per_m2": 2.26, "asymmetry": 0.62}, "C7": {"Vzz_1e21_V_per_m2": -1.27, "asymmetry": 0.82}, "C8": {"Vzz_1e21_V_per_m2": -2.46, "asymmetry": 0.32}, "N1": {"Vzz_1e21_V_per_m2": -6.59, "asymmetry": 0.21, "isotope": "14N", "quadrupole_coupling_size_MHz": 3.26, "highest_NQR_line_MHz": 2.61}, "N2": {"Vzz_1e21_V_per_m2": -4.96, "asymmetry": 0.47, "isotope": "14N", "quadrupole_coupling_size_MHz": 2.45, "highest_NQR_line_MHz": 2.12}, "N3": {"Vzz_1e21_V_per_m2": -4.37, "asymmetry": 0.33, "isotope": "14N", "quadrupole_coupling_size_MHz": 2.16, "highest_NQR_line_MHz": 1.8}, "H1": {"Vzz_1e21_V_per_m2": 2.81, "asymmetry": 0.07, "isotope": "2H", "quadrupole_coupling_size_MHz": 0.194, "highest_NQR_line_MHz": 0.149}, "H2": {"Vzz_1e21_V_per_m2": 2.87, "asymmetry": 0.06, "isotope": "2H", "quadrupole_coupling_size_MHz": 0.198, "highest_NQR_line_MHz": 0.152}, "H3": {"Vzz_1e21_V_per_m2": 2.96, "asymmetry": 0.08, "isotope": "2H", "quadrupole_coupling_size_MHz": 0.204, "highest_NQR_line_MHz": 0.157}, "H4": {"Vzz_1e21_V_per_m2": 2.75, "asymmetry": 0.06, "isotope": "2H", "quadrupole_coupling_size_MHz": 0.19, "highest_NQR_line_MHz": 0.145}, "H5": {"Vzz_1e21_V_per_m2": 3.13, "asymmetry": 0.15, "isotope": "2H", "quadrupole_coupling_size_MHz": 0.216, "highest_NQR_line_MHz": 0.17}, "H6": {"Vzz_1e21_V_per_m2": 2.78, "asymmetry": 0.08, "isotope": "2H", "quadrupole_coupling_size_MHz": 0.192, "highest_NQR_line_MHz": 0.148}, "H7": {"Vzz_1e21_V_per_m2": 2.96, "asymmetry": 0.09, "isotope": "2H", "quadrupole_coupling_size_MHz": 0.204, "highest_NQR_line_MHz": 0.158}, "I": {"Vzz_1e21_V_per_m2": -11.9, "asymmetry": 0.25, "isotope": "127I", "quadrupole_coupling_size_MHz": 199, "highest_NQR_line_MHz": 58.9}}}, "structure": {"cell": {"a": 8.007, "b": 8.105, "c": 8.572, "alpha": 113.85, "beta": 101.05, "gamma": 109.36}, "sites": [["Cu", "2i", 0.2248, 0.093, 0.4584], ["C", "2i", 0.1562, 0.8051, 0.0871], ["C", "2i", 0.1582, 0.6425, 0.9478], ["C", "2i", 0.2518, 0.5418, -0.0075], ["C", "2i", 0.3325, 0.7742, 0.3102], ["C", "2i", 0.3382, 0.5292, 0.6096], ["C", "2i", 0.3454, 0.6122, 0.1785], ["C", "2i", 0.4522, 0.5205, 0.2385], ["C", "2i", 0.4708, 0.715, 0.7557], ["N", "2i", 0.239, 0.8694, 0.267], ["N", "2i", 0.3861, 0.3829, 0.6142], ["N", "2i", 0.3987, 0.3189, 0.1504], ["H", "2i", 0.0841, 0.887, 0.0568], ["H", "2i", 0.0873, 0.5963, 0.8058], ["H", "2i", 0.2101, 0.4904, 0.505], ["H", "2i", 0.2537, 0.4129, 0.885], ["H", "2i", 0.2902, 0.2118, 0.0257], ["H", "2i", 0.3957, 0.8259, 0.4553], ["H", "2i", 0.4802, 0.8637, 0.8011], ["I", "2i", 0.1288, 0.9371, 0.683]], "relaxed_in": "r²SCAN+rVV10", "starting_structure": "a measured one from the Crystallography Open Database"}, "ground_state": {"method": "r²SCAN+rVV10", "program": "dft", "energy_above_hull_meV_per_atom": 193, "magnetic_order": "none"}, "notes_on_the_results": {"notes": ["By Löwdin's projections, Cu's d orbitals hold 9.77 electrons, and dxy + dx²−y² − (dxz + dyz)/2 − dz² is +0.13, with z along the axis of Vzz. These counts move charge from anions to cations, so they compare only between sites with like neighbours, and to about 0.03 electron. A positive imbalance makes Vzz more positive, but uneven p orbitals, which aren't counted, often outweigh it.", "Where the asymmetry is near 1, Vzz's sign and axis say little.", "The remaining notes are on the crystal's structure and ground state.", "Its volume ends 6% smaller than in the measured structure from which it began. The calculation leaves out thermal and zero-point expansion."]}, "run_times": {"this_property": ["r²SCAN+rVV10 single point with electric field gradients (40 atoms, 96 k-points): 22 s on 16 vCPUs (AMD EPYC).", "r²SCAN+rVV10 single point (40 atoms, 96 k-points): 32 s on 16 vCPUs (AMD EPYC).", "Together these used 14 vCPU-minutes."]}}